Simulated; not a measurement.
{"formula": "BaIn2O4", "space_group": "P2_1/c", "property": "point defect", "of": {"defect": "F on O's site", "site": ["O", "4e", 0.0914, 0.6948, 0.4463]}, "method": {"name": "HSE06 supercell at one k-point, with the atoms relaxed from where r²SCAN left them after a search in PBEsol, and corrected for its size, with r²SCAN's changes of energy in a larger supercell of 224 atoms", "program": "VASP 6.6.1, with our DFT code for the band gap and the permittivities, and pydefect 0.10.1 for the correction", "known_error": "Twenty donors' levels were 0.13 eV from measured ones on average, but the eight deeper than 0.1 eV were 0.3 off and the worst 1.2; those tests had no larger supercell and no relaxation in the hybrid."}, "notes": ["Only the nearest neighbours are listed, so longer bonds may be left out. An element's sites are numbered in the order in which the structure lists them.", "The remaining notes are on the crystal's structure and ground state.", "The gap of an oxide of Zn, Cd, In or tetravalent Sn in r²SCAN is often half the real one."], "caution": "Some of these results are doubtful; see the notes after them.", "values": {"host_band_gap_eV": 2.78, "stable_charges": [1, 0], "transition_levels": [{"charges": "+1/0", "above_valence_band_eV": 2.78, "below_conduction_band_eV": 0.0, "kind": "shallow donor"}]}, "structure": {"cell": {"a": 10.424, "b": 5.847, "c": 14.478, "beta": 110.06}, "sites": [["Ba", "4e", 0.0799, 0.2438, 0.4384], ["Ba", "4e", 0.2461, 0.7436, 0.3092], ["In", "4e", 0.0821, 0.2433, 0.1864], ["In", "4e", 0.2729, 0.7496, 0.5701], ["In", "4e", 0.3784, 0.2457, 0.6929], ["In", "4e", 0.4445, 0.2462, 0.4462], ["O", "4e", 0.0089, 0.0175, 0.2677], ["O", "4e", 0.0914, 0.6948, 0.4463], ["O", "4e", 0.1881, 0.0419, 0.6149], ["O", "4e", 0.2155, 0.5069, 0.6543], ["O", "4e", 0.2833, 0.2025, 0.8168], ["O", "4e", 0.367, 0.5755, 0.9803], ["O", "4e", 0.419, 0.0523, 0.065], ["O", "4e", 0.4614, 0.5958, 0.1917]], "relaxed_in": "r²SCAN", "starting_structure": "a calculated one from the Materials Project"}, "ground_state": {"method": "r²SCAN", "program": "our DFT code", "energy_above_hull_meV_per_atom": 20, "magnetic_order": "none"}, "notes_on_the_results": {"notes": ["Charges from +1 to −1 were calculated, in a supercell of 112 atoms whose images lie 11.7 Å apart. There, at one mean-value k-point, away from Γ, VASP relaxed 40 defect structures with PBEsol, and then, with r²SCAN, the best at each charge that the defect held. A relaxation stops, often at its first step in the second functional, once it is predicted to gain under 4 meV more in the first or 8 meV in the second, and that gain is counted. One that runs out of steps may have up to 50 meV left. The size correction (after Kumagai and Oba) uses a static permittivity of 16 to 33 by axis. Each of three sites of O had its own search through the charges. The numbers here are for the site O2, on which the defect costs least in r²SCAN, to within 0.05 eV, at a charge of +1. Of the eight sites that O has, only three were calculated.", "VASP then relaxed the perfect cell and two of the defect's structures in HSE06, on the same lattice. The perfect cell's atoms moved by up to 0.03 Å, which gained 0.05 eV, and the defect's structures were given the same moves beforehand. The valence-band top is the perfect cell's highest level, moved by r²SCAN's step from its k-point to the true top. The gap of 2.78 eV is HSE06's by our DFT code on r²SCAN's structure, plus the 0.07 eV by which relaxing widened it at the cell's k-point.", "With r²SCAN, VASP also relaxed the states that are stable or nearly so in a larger supercell, of 224 atoms whose images lie 14.7 Å apart, and corrected them likewise. That changed their energies by +0.02 eV at +1. HSE06 wasn't run in that cell, and its energies at those charges are given the same changes.", "As the Fermi level rises through the gap, the defect's charge goes from +1 to 0. (+1/0) is shallow: no deeper state of its electron was found, and a hydrogen-like model with a calculated band mass of 0.29 free-electron masses binds it by under 0.01 eV. No negative state was found to be stable in the gap.", "Counting from the valence-band top, the study from r²SCAN's energies, in HSE06's gap of 2.71 eV on r²SCAN's structure, has (+1/0) shallow, under 0.01 eV from the conduction-band bottom by a hydrogen-like model.", "At a charge of +1, it has 2 In at 2.34 Å and 4 Ba at 2.73 to 3.25 Å, where O had 2 In at 2.16 Å and 4 Ba at 2.63 to 3.23 Å.", "In HSE06 some of the charge is in a band at a charge of 0, so that state is left out.", "The defect's own relaxation in HSE06 gained 0.03 eV at +1.", "At a charge of −1 the extra electrons spread widely from each of the search's usual starting structures that settled in PBEsol, whose conduction band lies too low. So four distorted starting structures were relaxed again at a k-point where that band lies 0.71 eV higher. None gave a settled structure with those electrons localised in the gap. A DX centre isn't ruled out.", "The levels on the other sites are only for information, and are from r²SCAN's energies in the first supercell, counted from HSE06's valence-band top. On O4 it costs 0.47 eV more in mid-gap, and has (+1/0) shallow, under 0.01 eV from the conduction-band bottom by a hydrogen-like model. On O8 it costs 0.45 eV more in mid-gap, and has (+1/0) shallow, under 0.01 eV from the conduction-band bottom by a hydrogen-like model.", "These further numbers aren't settled. A state at a charge of 0 isn't counted, since some of the charge is in a band. If it is counted, then by HSE06's own states, at +1 and 0, (+1/0) lies 0.42 eV inside the conduction band. The energy of so spread an electron depends on the cell. At its one k-point, the perfect crystal's lowest empty level lies 0.63 eV above the conduction-band bottom, and the electron gains up to 0.08 eV by exchange with itself.", "A shallow level's depth isn't the hybrid's own, since the model takes its mass and permittivity from the study in r²SCAN. HSE06 often makes so wide a gap too narrow, by a few tenths of an eV or, in the widest, by over 2 eV, so levels may lie further from one edge or both than is given, and one just inside the true gap may be missed.", "The remaining notes are on the crystal's structure and ground state.", "The crystal lies 20 meV per atom above another structure of this formula, one from OQMD in space group P2_1/m."]}, "run_times": {"this_property": ["Our DFT code, r²SCAN single point (56 atoms, 12 k-points): 59 s on 4 vCPUs (Intel Xeon Platinum 8124M).", "Our DFT code, HSE06 single point with band energies (56 atoms, 12 k-points, bands at 7 k-points): 13 min on 32 vCPUs (Intel Xeon).", "Our DFT code, r²SCAN single point with band energies (56 atoms, 30 k-points, bands at 4 k-points): 38 s on 4 vCPUs (Intel Xeon 6975P-C).", "Our DFT code, r²SCAN DFPT Γ-point phonons, permittivity and Born charges with their ground state (56 atoms, 18 k-points, further k-points of its own for the field's response): 10 min on 16 vCPUs (AMD EPYC).", "pydefect, finite-size charge corrections, 44 runs: 2 to 4 s each on 4 vCPUs, summing to 1.8 min.", "Its runs, timed or not, include those on the perfect crystal, and the semilocal search for the defect's structures."]}}